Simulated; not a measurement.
{"formula": "SrCaMg", "space_group": "I4mm", "property": "plasma frequency and Fermi velocity", "method": {"name": "r²SCAN", "program": "The DFT code and BoltzTraP2 26.3.1", "known_error": "In our tests on 28 metals, its plasma frequencies missed the measured ones by 13% in the median and were mostly too high, most of all in the magnets Fe and FeSn, at 1.7 and 2.6 times the measured."}, "notes": ["BoltzTraP2 interpolated the bands from 1066 irreducible k-points. The sums over the Fermi surface are at 300 K, without spin–orbit coupling. The plasma frequency is Drude's, unscreened. All electrons are taken to have one mean free path λ, which isn't calculated. Correlations that make electrons heavier are left out."], "structure": {"cell": {"a": 4.107, "c": 13.99}, "sites": [["Sr", "2a", 0, 0, 0], ["Ca", "2a", 0, 0, 0.2884], ["Mg", "2a", 0, 0, 0.6566]], "relaxed_in": "r²SCAN", "starting_structure": "a calculated one from the Alexandria database"}, "values": {"plasma_frequency_eV": 4.31, "rms_fermi_velocity_1e5_m_per_s": 4.92, "resistivity_times_mean_free_path_1e-16_ohm_m2": 14.9, "lowest_plasma_frequency_eV": 4.31, "highest_plasma_frequency_eV": 4.32, "resistivity_times_mean_free_path_along_best_axis_1e-16_ohm_m2": 14.5, "resistivity_times_mean_free_path_along_worst_axis_1e-16_ohm_m2": 15.1}, "ground_state": {"method": "r²SCAN", "program": "dft", "energy_above_hull_meV_per_atom": 41, "magnetic_order": "none"}, "notes_on_the_results": {"notes": ["The plasma frequency is 4.31 eV in the ab plane and 4.32 along c, with a root mean square of 4.31. On their own k-mesh, these sums have 1.16 states per eV and atom at the Fermi level.", "The resistivity times λ is 15.1 × 10⁻¹⁶ Ω m² in the ab plane and 14.5 along c, with a harmonic mean of 14.9."]}, "run_times": {"this_property": ["r²SCAN single point with band energies, 6 runs (3 atoms, 400 k-points): from 12 s (bands at 87 k-points) to 20 s (bands at 320 k-points) on 4 vCPUs (AMD EPYC), summing to 1.7 min.", "r²SCAN single point with band energies (3 atoms, 400 k-points, bands at 1,066 k-points): 11 s on 16 vCPUs (AMD EPYC).", "BoltzTraP2, band interpolation and Boltzmann transport, 4 runs (3 atoms, 4 bands): from 8 s (87 irreducible k-points) to 12 s (1,066 irreducible k-points) on 4 vCPUs (AMD EPYC), summing to 36 s.", "Together these used 12 vCPU-minutes."]}}